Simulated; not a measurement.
{"property": "XPS core-level shifts at a defect", "host": "zinc-blende GaAs", "formula": "GaAs", "space_group": "F-43m", "defect": "S on a site of As next to Si on a site of As", "symbol": "S_As–Si_As(0)", "charge": 0, "series": ["Core-level shifts of Si in zinc-blende GaAs", "Core-level shifts of S in zinc-blende GaAs", "Core-level shifts of the host's atoms around a guest on a site of As next to Si on a site of As in zinc-blende GaAs"], "method": "Every value is calculated by DFT, and not measured, in the plane-wave PAW program VASP 6.6.1. The cell has 216 sites, on a lattice from r²SCAN in our DFT code, with one mean-value k-point, a cutoff of 410 eV, a finer grid for the density than usual and the PAW files As_GW, Ga_GW, S_GW and Si_GW. The Ga that gets a hole has Ga_d_GW instead, whose d shell is in the valence, both with the hole and without, but not in the relaxation or the table of atoms. The start is the lowest state of this charge in an earlier search of many sites, shapes and spins, in r²SCAN and HSE06. Its relaxation is in the meta-GGA r²SCAN, as a closed shell. That state's bonds, charges and core levels are used to choose at most three atoms, within 5.5 Å of the defect. On that structure, r²SCAN, the screened hybrid HSE06 and the GGA PBEsol give each one's binding energy as the difference of two total energies (ΔSCF), without and with a whole core hole. Its electron leaves the cell, the valence electrons relax, and the atoms and the other core electrons are held. The hole has no spin, and there is no spin–orbit coupling. Such an energy holds a constant of the PAW file, so only its shift is given, from a reference in the same supercell. Our own code aligns each cell with the perfect one by its far atoms' core levels, and takes out the potential of a charged defect's images, as Kumagai and Oba's point charges (Phys. Rev. B 89, 195205) in the crystal's calculated static permittivity. Bader charges are from critic2, with the smooth valence density summed in the whole density's basins, so they can differ from all-electron ones. The warm-ups start from neutral atoms' density, which in a charged cell draws a harmless warning from VASP's mixer (BRMIX).", "definitions": "A positive shift is to a higher binding energy. It's that between two peaks of one sample, with one Fermi level, in the limit of few defects. A defect that moves the Fermi level also moves all the peaks together, which isn't counted. A charged defect's own potential is counted, with no screening by free carriers or by a nearby defect of the other sign. The initial-state part is from the Kohn–Sham core level in the ground state, and the screening part is the rest, which is negative where the electrons screen the hole better than at the reference. The final state is the one that an SCF with a closed shell reached, and there are no satellites, widths or intensities. Few atoms lie beside a dilute defect, so a shift doesn't show that its peak could be seen. A small v is a vacancy.", "lab_check": "This method missed its lab check, whose mark was a mean miss of 25%. On 36 shifts of a host's atom with one or two known bonds changed, r²SCAN's mean miss was 0.63 eV, or 56% of the measured shifts' mean size (59% in HSE06 and 52% in PBEsol). Of the 34 that were measured at 0.3 eV or more, it gave 33 the right sign and 1 almost no shift, but it gave the smaller shift of Si–H in silicon the wrong sign. All are lines of O, C, Si, Ge or As, so no metal's line was checked, and none was measured at a lone defect in a bulk crystal. They are of the same bond at a surface, at an interface or in a film, where its strain, screening and charge differ. Our shift was too large in 13 of the 14 where our defect was charged (mostly O–H), and too small in 15 of the 22 where it was neutral. On 6 shifts between two forms of a guest, mostly in heavily doped or implanted samples, r²SCAN's mean miss was 2.55 eV (89%), with every sign right. Most of that miss is from two shifts in SiO₂ between forms of opposite charge, which it made about 2.5 times too large.", "known_error": "In our tests in r²SCAN, a cell about twice as large moved 35 shifts at 16 charged defects by a mean 0.02 eV (1.5% of their mean size) and at most 0.08, and 12 shifts at 6 neutral ones by a mean 0.04 eV (6%) and at most 0.15, at a deep defect in silicon. A cutoff of 600 eV with harder PAW files for the light elements moved 20 shifts by a mean 0.01 eV (0.7%). Like atoms' core levels in the perfect cells differ by up to 0.04 eV, and mostly by under 0.01, so a shift of under 0.1 eV means little. Searching 61 defects again, with three times the random moves, found a lower state at 7 of their 183 stable charges (4%).", "notes": ["With one k-point, atoms that should be alike beside a deep defect in silicon can differ in their places and shifts, and the most shifted of them is the one given. This host's narrow gap probably gives it the same error.", "In our tests on a few gas molecules, the frozen core of this PAW file for Si made Si 2p shifts about 10% larger than all-electron ΔSCF's in PySCF with bonds to F or Cl, and about 20% with bonds to O.", "In our tests on a few gas molecules, the frozen core of this PAW file for S made S 2p shifts about 6% larger than all-electron ΔSCF's in PySCF."], "lines": [{"line": "Si 2p", "atom": "Si1", "which": "the defect's own Si", "neighbours_in_r²SCAN": "4 Ga at 2.37 to 2.39 Å", "Bader_charge_in_r²SCAN_e": -0.08, "against": "the line of Si_Ga(+1) in the same crystal", "note": "With the hole in the reference the far atoms feel only part of the charge that they do of a hole in the perfect crystal (73% in PBEsol). So some charge may have fallen towards that hole, or another final state may lie close by, and this shift is less sure.", "shift_eV": {"r²SCAN": -2.7, "HSE06": -2.74, "PBEsol": -2.41}, "agreement_between_methods": "The three methods agree on the sign. They span 0.33 eV, or 13% of their mean size.", "parts_in_r²SCAN_eV": {"initial_state": -2.65, "screening": -0.05}, "alignment_and_images_included_in_r²SCAN_eV": -0.17, "reference_sites_in_r²SCAN": [{"neighbours": "4 As at 2.39 Å"}]}, {"line": "S 2p", "atom": "S2", "which": "the defect's own S", "neighbours_in_r²SCAN": "4 Ga at 2.46 to 2.54 Å", "Bader_charge_in_r²SCAN_e": -0.87, "against": "the line of S_As(+1) in the same crystal", "shift_eV": {"r²SCAN": -0.28, "HSE06": -0.28, "PBEsol": -0.26}, "agreement_between_methods": "The three methods agree on the sign. They span 0.02 eV, or 7% of their mean size.", "parts_in_r²SCAN_eV": {"initial_state": -0.28, "screening": 0.0}, "alignment_and_images_included_in_r²SCAN_eV": -0.17, "reference_sites_in_r²SCAN": [{"neighbours": "4 Ga at 2.48 to 2.49 Å", "Bader_charge_e": -0.87}]}, {"line": "Ga 2p", "atom": "Ga3", "which": "the Ga whose bonds the defect changes most, or one of several such, which is on or near a site of its own, 2.4 Å from the nearest part of the defect", "neighbours_in_r²SCAN": "1 Si at 2.37 Å, 2 As at 2.46 Å and 1 S at 2.54 Å", "Bader_charge_in_r²SCAN_e": 0.54, "against": "the line of Ga in the perfect crystal", "shift_eV": {"r²SCAN": 0.02, "HSE06": 0.03, "PBEsol": 0.01}, "agreement_between_methods": "The three methods agree that it's within 0.1 eV of zero. They span 0.02 eV.", "parts_in_r²SCAN_eV": {"initial_state": -0.01, "screening": 0.03}, "alignment_and_images_included_in_r²SCAN_eV": 0.0, "reference_sites_in_r²SCAN": [{"neighbours": "4 As at 2.45 Å", "Bader_charge_e": 0.67}]}], "structure_in_r²SCAN": {"shape": "One Si lies on a 4-fold site of As, with 4 Ga at 2.37 to 2.39 Å. One S lies on a 4-fold site of As, with 4 Ga at 2.46 to 2.54 Å. Those two atoms are 4.02 Å apart.", "largest_force_eV_per_Å": 0.02, "triplet_above_the_closed_shell_at_this_structure_and_k_point_eV": 1.52, "nearest_and_most_shifted_atoms": {"columns": "atom, x, y and z (Å from the defect's middle), Bader charge (e), and initial-state shift (eV; As 3d, Ga 2p, S 2p and Si 2p) from its own site in the perfect crystal, or for one of the defect's own atoms from its reference. The initial-state shifts of Ga are rough here, with the d shell frozen, which has moved them by up to 0.6 eV, or more than their size", "rows": ["Si1 1.419 1.422 0.011 -0.08 -2.65", "S2 -1.419 -1.422 -0.011 -0.87 -0.28", "Ga3 0.080 0.078 -1.408 +0.54 +0.02", "Ga4 0.057 2.818 1.359 +0.50 -0.49", "Ga5 2.819 0.056 1.356 +0.49 -0.48", "Ga6 2.789 2.786 -1.395 +0.50 -0.46", "Ga7 -2.834 -2.834 -1.437 +0.76 +0.52", "Ga8 0.027 -2.828 1.422 +0.75 +0.50", "Ga9 -2.829 0.027 1.422 +0.75 +0.51", "As10 -1.391 1.430 2.808 -0.66 +0.01", "As11 1.431 -1.391 2.808 -0.66 +0.01", "As12 -4.232 -4.233 -0.002 -0.67 +0.12", "As13 -1.418 -4.232 2.810 -0.67 +0.11", "As14 -4.231 -1.419 2.810 -0.67 +0.11", "As15 -1.392 -4.227 -2.839 -0.66 +0.12", "As16 -4.227 -1.392 -2.840 -0.67 +0.11"]}, "references": {"S_As(+1)": "One S lies on a 4-fold site of As, with 4 Ga at 2.48 to 2.49 Å.", "Si_Ga(+1)": "One Si lies on a 4-fold site of Ga, with 4 As at 2.39 Å."}, "primitive_cell_Å": ["2.8340 -2.8341 0.0000", "-2.8340 0.0000 -2.8340", "2.8340 2.8341 0.0000"], "supercell_matrix": [[3, 6, 3], [3, 0, 3], [3, 0, -3]], "nearest_image_Å": 17}, "run_times": ["r²SCAN relaxation in VASP, with core levels and a triplet's single point, 3 runs (216 atoms): 1,155 to 1,499 s each on 16 vCPUs (AMD EPYC, Intel Xeon).", "r²SCAN relaxation of the perfect cell in VASP, with core levels (216 atoms): 655 s on 16 vCPUs (AMD EPYC).", "r²SCAN single point in VASP, and its Bader charges in critic2, 4 runs (216 atoms): 897 to 1,143 s each on 16 vCPUs (AMD EPYC, Intel Xeon).", "r²SCAN single points without a core hole and with each, in VASP, from a semilocal warm-up, 6 runs (216 atoms): 717 to 1,392 s each on 16 vCPUs (AMD EPYC, Intel Xeon).", "HSE06 single point without a core hole, in VASP, from a semilocal warm-up, 6 runs (216 atoms): 1,531 to 2,547 s each on 16 vCPUs (AMD EPYC, Intel Xeon).", "HSE06 single point with a core hole, in VASP, from a semilocal warm-up, 7 runs (216 atoms): 1,613 to 2,770 s each on 16 vCPUs (AMD EPYC, Intel Xeon).", "PBEsol single points without a core hole and with each, in VASP, from a semilocal warm-up, 6 runs (216 atoms): 416 to 643 s each on 16 vCPUs (AMD EPYC, Intel Xeon).", "PBEsol single point without a core hole, in VASP, from a semilocal warm-up (216 atoms): 140 s on 16 vCPUs (Intel Xeon)."]}